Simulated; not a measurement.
{"formula": "BaSr3O4", "space_group": "Cmmm", "property": "point defect", "of": {"defect": "interstitial H"}, "method": {"name": "HSE06 supercell at one k-point, with the atoms held where r²SCAN left them after a search in PBEsol, and corrected for its size", "program": "VASP 6.6.1, with our DFT code for the band gap and the permittivities, and pydefect 0.10.1 for the correction", "known_error": "Hydrogen's levels were 0.09 eV from measured ones on average in eight semiconductors, though in wide gaps it came out deep where a shallow state is also seen."}, "notes": ["Charges from +1 to −1 were calculated, in a supercell of 48 atoms whose images lie 9.8 Å apart. There, at one mean-value k-point, away from Γ, VASP relaxed twelve defect structures with PBEsol, and then, with r²SCAN, the best at each charge that the defect held. A relaxation stops, often at its first step in the second functional, once it is predicted to gain under 4 meV more in the first or 8 meV in the second, and that gain is counted. One that runs out of steps may have up to 50 meV left. The size correction (after Kumagai and Oba) uses a static permittivity of 23 to 25 by axis.", "Only its likeliest places were calculated, so a lower one may have been missed. Only the nearest neighbours are listed, so longer bonds may be left out.", "The remaining notes are on the crystal's structure and ground state.", "The gap in r²SCAN is typically 20 to 30% too narrow, by our tests."], "caution": "Some of these results are doubtful; see the notes after them.", "values": {"host_band_gap_eV": 4.17, "stable_charges": [1, -1], "transition_levels": [{"charges": "+1/-1", "above_valence_band_eV": 3.15, "below_conduction_band_eV": 1.02}]}, "structure": {"cell": {"a": 7.45, "b": 10.521, "c": 3.715}, "sites": [["Ba", "2a", 0, 0, 0], ["Sr", "2b", 0.5, 0, 0], ["Sr", "4f", 0.25, 0.25, 0.5], ["O", "4h", 0.261, 0, 0.5], ["O", "4i", 0, 0.255, 0]], "relaxed_in": "r²SCAN", "starting_structure": "a calculated one from the Alexandria database"}, "ground_state": {"method": "r²SCAN", "program": "our DFT code", "energy_above_hull_meV_per_atom": 26, "magnetic_order": "none"}, "notes_on_the_results": {"notes": ["VASP then ran HSE06 on four of the defect's structures and on the perfect cell, with the atoms held. Those are the states that were stable in r²SCAN or might become so, and the hybrid hasn't tested any other charge. The valence-band top is the perfect cell's highest level, moved by r²SCAN's step from its k-point to the true top, and the gap of 4.2 eV is HSE06's by our DFT code.", "As the Fermi level rises through the gap, the defect's charge goes from +1 to −1. (+1/−1) lies 3.15 eV above the valence-band top and 1.02 eV below the conduction-band bottom. It takes more than one electron at once (negative U), and there the charge 0 lies 1.01 eV higher by a hydrogen-like estimate.", "Counting from the valence-band top, the study from r²SCAN's energies, in the same gap, has (+1/−1) at 3.08 eV.", "At a charge of +1, it has 1 O at 0.97 Å. At a charge of −1, it has 2 Sr at 2.18 Å, 2 Ba at 2.30 Å and 4 O at 2.52 to 2.63 Å.", "HSE06 often makes so wide a gap too narrow, by a few tenths of an eV or, in the widest, by over 2 eV, so levels may lie further from one edge or both than is given, and one just inside the true gap may be missed.", "The remaining notes are on the crystal's structure and ground state.", "Learned potentials relaxed some other structures of this formula and put them higher, and DFT didn't calculate them, so one may still be lower."]}, "run_times": {"this_property": ["Our DFT code, r²SCAN single point (8 atoms, 54 k-points): 6 s on 4 vCPUs (AMD EPYC).", "Our DFT code, HSE06 single point with band energies (8 atoms, 45 k-points, bands at 3 k-points): 23 s on 16 vCPUs (AMD EPYC).", "Our DFT code, r²SCAN single point with band energies (8 atoms, 128 k-points, bands at 4 k-points): 5 s on 4 vCPUs (AMD EPYC).", "Our DFT code, r²SCAN DFPT Γ-point phonons, permittivity and Born charges with their ground state (8 atoms, 54 k-points, further k-points of its own for the field's response): 15 s on 16 vCPUs (AMD EPYC).", "pydefect, finite-size charge corrections, 17 runs: 2 to 4 s each on 4 vCPUs (AMD EPYC), summing to 38 s.", "Its runs, timed or not, include those on the perfect crystal, and the semilocal search for the defect's structures."]}}